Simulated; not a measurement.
{"formula": "CdZnTe2", "space_group": "Cm", "property": "dielectric response", "method": {"name": "r²SCAN perturbation theory for the field, and r²SCAN+rVV10 finite displacements for the vibrations, at 0 K", "program": "dft", "known_error": "In our tests against measurements, in r²SCAN, electronic permittivities of main-group and closed-shell compounds were typically 4% too high (65 crystals), and static ones under 20 were 4% off (85, mostly measured at room temperature)."}, "notes": ["In our tests on crystals that have gaps under 1.5 eV and no Pb or Bi, the electronic permittivity was up to 40% off.", "The indices and the reflectance, at normal incidence, hold well below the gap and above the vibrations, and the polarisability is by Clausius and Mossotti's relation. A single permittivity is a mean over directions, and the single index and the reflectance follow from the mean electronic permittivity. The principal indices are listed lowest first, and the birefringence is their spread.", "Tensors have x along a and y in the plane of a and b, and a Born tensor is that of the atom at its site's listed position, with a row for each direction of the field. An element's sites are numbered in the structure's order.", "The listed frequencies are harmonic, at Γ and transverse, with each degenerate set given once. Stability away from Γ wasn't calculated.", "The static permittivity is for a cell that keeps its shape, so it leaves out any part from a piezoelectric strain.", "The values leave out spin–orbit coupling.", "The remaining notes are on the crystal's structure and ground state.", "The gap in r²SCAN+rVV10 is typically 20 to 30% too narrow, by our tests.", "With spin–orbit coupling a gap in r²SCAN+rVV10 is usually too narrow, so it needn't be nearer the real one than the gap without."], "caution": "Some of these results are doubtful; see the notes after them.", "values": {"static_permittivity": 10.5, "electronic_permittivity": 7.71, "ionic_permittivity": 2.81, "refractive_index": 2.78, "principal_refractive_indices": [2.77, 2.772, 2.788], "birefringence": 0.018, "reflectance_below_the_gap": 0.221, "electronic_polarisability_Å3_per_formula_unit": 20.6, "static_permittivity_tensor": [[10.5, 0, 0], [0, 10.6, 0], [0, 0, 10.5]], "electronic_permittivity_tensor": [[7.69, 0, -0.01], [0, 7.67, 0], [-0.01, 0, 7.77]], "born_charges_e": [{"site": "Cd1", "mean": 2.17, "tensor": [[2.15, 0, 0.05], [0, 2.09, 0], [0.02, 0, 2.27]]}, {"site": "Cd2", "mean": 2.18, "tensor": [[2.16, 0, 0.02], [0, 2.08, 0], [0.08, 0, 2.3]]}, {"site": "Zn1", "mean": 2.08, "tensor": [[2.09, 0, -0.06], [0, 2.14, 0], [-0.03, 0, 2.0]]}, {"site": "Zn2", "mean": 2.07, "tensor": [[2.09, 0, -0.02], [0, 2.16, 0], [-0.08, 0, 1.94]]}, {"site": "Te1", "mean": -2.12, "tensor": [[-2.02, 0, 0], [0, -2.24, 0], [-0.06, 0, -2.11]]}, {"site": "Te2", "mean": -2.14, "tensor": [[-2.1, 0, 0], [0, -2.01, 0], [0.04, 0, -2.32]]}, {"site": "Te3", "mean": -2.13, "tensor": [[-2.24, 0, 0.02], [0, -2.01, 0], [0.05, 0, -2.13]]}, {"site": "Te4", "mean": -2.1, "tensor": [[-2.13, 0, -0.01], [0, -2.22, 0], [-0.02, 0, -1.96]]}], "infrared_active_frequencies_cm-1": [30, 33, 42, 46, 56, 59, 113, 116, 125, 146, 147, 148, 148, 151, 154, 168, 169, 171, 174, 178, 180], "permittivity_that_each_adds": [0.0, 0.0, 0.02, 0.0, 0.01, 0.02, 0.05, 0.02, 0.0, 0.15, 0.43, 0.03, 0.24, 0.56, 0.01, 0.21, 0.27, 0.31, 0.16, 0.02, 0.31], "other_optical_frequencies_cm-1": [], "highest_polar_longitudinal_frequency_cm-1": 196}, "structure": {"cell": {"a": 14.74, "b": 4.433, "c": 7.747, "beta": 99.74}, "sites": [["Cd", "2a", 0, 0, 0], ["Cd", "2a", 0.2449, 0, 0.7371], ["Zn", "2a", 0.4938, 0, 0.4858], ["Zn", "2a", 0.7488, 0, 0.2468], ["Te", "2a", 0.1938, 0, 0.0712], ["Te", "2a", 0.4383, 0, 0.7911], ["Te", "2a", 0.6753, 0, 0.5347], ["Te", "2a", 0.9306, 0, 0.3174]], "relaxed_in": "r²SCAN+rVV10", "starting_structure": "a calculated one from the Alexandria database"}, "ground_state": {"method": "r²SCAN+rVV10", "program": "dft", "energy_above_hull_meV_per_atom": 8, "magnetic_order": "none"}, "notes_on_the_results": {"notes": ["The least direct gap is only 1.40 eV in r²SCAN, whose gaps are usually too narrow, so the electronic permittivity and the figures that follow from it may be too large. In our tests r²SCAN's ε∞ was 7% above measurement in GaAs, but 29% in Cu₂O, whose band edge has d states.", "Of the 2.81 that the ions add to the mean permittivity, 0.56 comes from the vibration at 151 cm⁻¹ (kinetic energy 53% Te and 43% Cd), 0.43 from that at 147 cm⁻¹ (54% Te and 45% Cd) and 0.31 from that at 171 cm⁻¹ (71% Zn and 29% Te). The lowest vibration that adds 0.1 or more is at 146 cm⁻¹ (50% Te and 49% Cd), and adds 0.15. The polar vibrations' mean frequency, weighted by what each adds and taken over inverse squares, is 158 cm⁻¹. That leaves out those under 116 cm⁻¹, which together add only 0.10.", "The lowest optical vibration's kinetic energy is 50% Cd and 47% Te, and the highest one's 58% Zn and 41% Te."]}, "run_times": {"this_property": ["r²SCAN+rVV10 finite-difference Γ-point phonons with their ground state (8 atoms, 96 k-points): 2.3 min on 16 vCPUs (AMD EPYC).", "r²SCAN DFPT permittivity and Born charges with their ground state (8 atoms, 96 k-points, 432-point k-mesh for the density and further k-points of its own for the field's response): 2.3 min on 16 vCPUs (AMD EPYC).", "Together these used 73 vCPU-minutes."]}}